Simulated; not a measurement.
{"formula": "Sr2Zn2Al", "space_group": "C2/m", "property": "magnetic ground state among collinear orders", "method": {"name": "r²SCAN", "program": "dft", "known_error": "On metals with no moment on V to Ni or in an f shell in our tests, it told rightly whether a magnet has a net moment or is an antiferromagnet in 4 of 7, gave moments to 7 of 18 that have no magnetic order, and made weak magnets' moments several times too large. Its competing phases and elements may have used any of our builds. Put on one zero, their energies agreed within 0.13 meV per atom in nine of ten, but about one magnetic run in fifty ended in another state."}, "notes": ["The polarisation is averaged over about 0.1 eV."], "caution": "Some of these results are doubtful; see the notes after them.", "structure": {"cell": {"a": 11.48, "b": 4.665, "c": 11.512, "beta": 118.4}, "sites": [["Sr", "4i", 0.0145, 0, 0.3396], ["Sr", "4i", 0.202, 0, 0.1137], ["Zn", "4i", 0.3495, 0, 0.4408], ["Zn", "4i", 0.4933, 0, 0.8847], ["Al", "4i", 0.274, 0, 0.6474]], "relaxed_in": "r²SCAN", "starting_structure": "a calculated one from the Alexandria database"}, "values": {"magnetic_order": "ferromagnetic", "kind_of_order_is_decided_in_this_method": false, "net_moment_μB_per_formula_unit": 0.22, "magnetisation_T": 0.019, "spin_polarisation_at_fermi_level_percent": 3}, "ground_state": {"method": "r²SCAN", "program": "dft", "energy_above_hull_meV_per_atom": 17}, "notes_on_the_results": {"notes": ["The crystal lies 17 meV per atom above another structure of this formula, one from Alexandria in space group Immm.", "The magnetic order is undecided, since a rougher run with opposed spins, which are slight within the atomic spheres, ended near or below parallel spins and wasn't followed up. The values are for the lowest of the other states. The moment lies between the atoms. DFT often gives a metal weak moments that the real one lacks, so this one's may not be real.", "No state is clearly lower than this one, of those found from seven collinear starts. One rougher run, whose opposed spins are slight within the atomic spheres, ended 2.0 meV per Sr above parallel spins, and isn't counted among the other states."]}}